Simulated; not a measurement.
{"formula": "Sr2NiTeO6", "space_group": "Fm-3m", "property": "magnetic ground state among collinear orders", "method": {"name": "r²SCAN+U (U = 2.4 eV on Ni)", "program": "dft", "known_error": "On oxides and halides with a U in our tests, it told rightly whether a magnet has a net moment or is an antiferromagnet in 158 of 184, missed measured ordered moments by 0.3 μB on average, and gave an order to 10 of 11 that really have none. Its competing phases and elements may have used one too. Put on one zero, their energies agreed within 0.13 meV per atom in nine of ten, but about one magnetic run in fifty ended in another state."}, "notes": ["The moments are spins alone, and a site's is that within a sphere whose radius is about 0.4 of its atom's shortest bond.", "The values with spin–orbit coupling rest on a further run, with no atom moved and the spins started along c. All the others leave it out.", "In our tests on oxides of divalent Mn or Ni, the gap in r²SCAN with a U was mostly too narrow, by up to 1.8 eV."], "caution": "Some of these results are doubtful; see the notes after them.", "structure": {"cell": {"a": 7.917}, "sites": [["Sr", "8c", 0.25, 0.25, 0.25], ["Ni", "4a", 0, 0, 0], ["Te", "4b", 0.5, 0.5, 0.5], ["O", "24e", 0.2583, 0, 0]], "relaxed_in": "r²SCAN+U (U = 2.4 eV on Ni)", "starting_structure": "a calculated one from the Materials Project"}, "values": {"magnetic_order": "antiferromagnetic", "kind_of_order_is_decided_in_this_method": true, "net_moment_μB_per_formula_unit": 0.0, "site_moments_μB": {"Ni": [1.7, -1.7]}, "with_spin_orbit": {"sizes_of_spin_moments_μB": {"Ni": 1.7}}, "without_it_on_the_same_k_points": {"sizes_of_spin_moments_μB": {"Ni": 1.7}}, "list_of_orders": [{"order": "the ground state's order (spins opposed in 2/3 of the Ni–Ni pairs at 5.60 Å)", "energy_meV_per_magnetic_atom": -32}, {"order": "spins opposed in half of the Ni–Ni pairs at 5.60 Å", "energy_meV_per_magnetic_atom": -22}, {"order": "parallel spins", "energy_meV_per_magnetic_atom": 0}, {"order": "no moments", "energy_meV_per_magnetic_atom": 2139}]}, "ground_state": {"method": "r²SCAN+U", "program": "dft", "energy_above_hull_meV_per_atom": 10}, "notes_on_the_results": {"notes": ["By their coarse meshes of k-points, the list's energies can be several meV off.", "The crystal lies 10 meV per atom above another structure of this formula, one from the Materials Project in space group C2/m.", "Spins are opposed in 2/3 of the Ni–Ni pairs at 5.60 Å and in none at 7.92 Å. The spins form alternating (100) layers, 4.0 Å apart.", "This is the lowest state found from four collinear starts. The list's distances and energies, per Ni, are from rougher runs with fewer k-points, on the structure relaxed from parallel spins. With the two compared states relaxed and with the full k-points, this state lies 32 meV per Ni below parallel spins. In the list, the state at +2139 is a metal."]}}